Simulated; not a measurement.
{"series": "Cd on B in cubic BN", "what_changes": "the dopant's concentration, and with it the shape of its ordered array", "about": "These values are gathered from the members' own records, and the series may have further members that aren't given here. A pair of members is compared in the methods that have both. The methods disagree on it if two put it in opposite orders, each by more than any stated margin, and it's otherwise too close to tell if one is within that margin. Signs are counted likewise. A percentage is null where the mean size is within the margin. Agreement between methods doesn't show that they're right.", "quantities": [{"quantity": "free electrons for each dopant, with holes negative", "methods_and_checks": ["Plane-wave PAW calculations in VASP 6.6.1 (our patched build) of ordered supercells with the undoped lattice, on r²SCAN's structures (with rVV10 in a layered host), with no spin–orbit coupling. Our own script unfolds their bands onto the host's."], "members": [{"member": "1.56% of the B sites (1.3×10²¹ cm⁻³)", "note": "In HSE06, r²SCAN, TASK and LAK it has a moment. In HSE06, r²SCAN, TASK and LAK a band edge isn't well defined.", "HSE06": 0.0, "r²SCAN": 0.0, "TASK": 0.0, "LAK": 0.0}, {"member": "3.12% of the B sites (2.7×10²¹ cm⁻³)", "note": "In HSE06, r²SCAN, TASK and LAK it has a moment. In HSE06, r²SCAN, TASK and LAK a band edge isn't well defined.", "HSE06": 0.0, "r²SCAN": 0.0, "TASK": 0.0, "LAK": 0.0}, {"member": "6.25% of the B sites (5.3×10²¹ cm⁻³)", "note": "In HSE06, r²SCAN, TASK and LAK it has a moment. In HSE06, r²SCAN, TASK and LAK its carriers are neither clearly free nor clearly bound. In HSE06, r²SCAN, TASK and LAK a band edge isn't well defined."}], "agreement": {"margin": 0.15, "all methods": {"on_each_member's_sign": {"agree": 0, "disagree": 0, "too_close_to_tell": 2}, "on_each_pair's_order": {"agree": 0, "disagree": 0, "too_close_to_tell": 1}}, "r²SCAN against HSE06": {"on_each_member's_sign": {"agree": 0, "disagree": 0, "too_close_to_tell": 2}, "on_each_pair's_order": {"agree": 0, "disagree": 0, "too_close_to_tell": 1}, "mean_difference": 0.0, "mean_absolute_difference_as_percent_of_the_mean_size": null, "mean_absolute_difference_in_changes_between_members_as_percent_of_their_mean_size": null}, "TASK against HSE06": {"on_each_member's_sign": {"agree": 0, "disagree": 0, "too_close_to_tell": 2}, "on_each_pair's_order": {"agree": 0, "disagree": 0, "too_close_to_tell": 1}, "mean_difference": 0.0, "mean_absolute_difference_as_percent_of_the_mean_size": null, "mean_absolute_difference_in_changes_between_members_as_percent_of_their_mean_size": null}, "LAK against HSE06": {"on_each_member's_sign": {"agree": 0, "disagree": 0, "too_close_to_tell": 2}, "on_each_pair's_order": {"agree": 0, "disagree": 0, "too_close_to_tell": 1}, "mean_difference": 0.0, "mean_absolute_difference_as_percent_of_the_mean_size": null, "mean_absolute_difference_in_changes_between_members_as_percent_of_their_mean_size": null}}}, {"quantity": "the lattice's mean linear strain over the dopants' density, in Å³", "methods_and_checks": ["r²SCAN in VASP 6.6.1 (our patched build): the stress of an ordered supercell, relaxed at the undoped lattice, over the host's stiffness. Against measured lattices, for 17 dopants in Si, Ge, diamond, GaAs, GaSb and two oxides, the median error in the strain over the dopants' density was 0.25 Å³, or 9%, with every sign right, which passed our check. In those oxides, Nb's in SrTiO₃ was 1% too large, and Sn's in In₂O₃ 37% too small. It has no layered host."], "members": [{"member": "1.56% of the B sites (1.3×10²¹ cm⁻³)", "note": "In HSE06, r²SCAN, TASK and LAK it has a moment. In HSE06, r²SCAN, TASK and LAK a band edge isn't well defined.", "r²SCAN": 5.25}, {"member": "3.12% of the B sites (2.7×10²¹ cm⁻³)", "note": "In HSE06, r²SCAN, TASK and LAK it has a moment. In HSE06, r²SCAN, TASK and LAK a band edge isn't well defined.", "r²SCAN": 5.25}, {"member": "6.25% of the B sites (5.3×10²¹ cm⁻³)", "note": "In HSE06, r²SCAN, TASK and LAK it has a moment. In HSE06, r²SCAN, TASK and LAK its carriers are neither clearly free nor clearly bound. In HSE06, r²SCAN, TASK and LAK a band edge isn't well defined.", "r²SCAN": 5.28}]}]}